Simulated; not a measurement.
{"material": "amorphous Al₂SiO₅", "defect": "C in place of O", "method": "These results are calculated by density functional theory, in the hybrid HSE06 unless a key names another functional. The film is modelled by 6 periodic cells, with no surface, which were chosen from 8 for a low energy, a wide gap and few dangling bonds. First the learned potential PET-MAD-S 1.6 quenched them from the melt at about 70 K/ps, with springs to keep hot anions from pairing. r²SCAN then aged each by keeping whichever of over 100 local disturbances lowered it, and r²SCAN+rVV10 relaxed it to zero stress. Plain r²SCAN then relaxed its atoms once more. Each site is a random O atom of a cell. The film only relaxes about the defect, and isn't melted or annealed with it, so an impurity that was there during growth may be bonded otherwise. Our plane-wave PAW DFT code relaxed each charge at fixed volume and spin, first in r²SCAN (500 eV) from distorted starts and from the neighbouring charges' structures, and then in HSE06 (450 eV) from the best of those, at the k-point (¼, ¼, ¼), with Γ too for the band edges. Spin–orbit coupling and zero-point motion are left out. Charged cells have Kumagai and Oba's correction, and vertical levels that of Gake et al., both in our own code, with the film's dielectric constants from perturbation theory in r²SCAN, at Γ in one to three of its cells.", "known_error": "In our tests, mostly on vacancies, H and main-group guests in oxides and nitrides, a site's thermodynamic level in HSE06 moved by 0.05 eV in VASP at the same structures (root mean square), by 0.2 in a cell four times as large, and by 0.2 with 60% more starts, which moved a mean of six sites by 0.1. Most hardly moved, and a few by 1 eV or more. Those starts moved HSE06's vertical levels by 0.4 eV, and formation energies in both HSE06 and r²SCAN by 0.2, apart from two sites in Si₃N₄. Where we compared them, HSE06's gaps of such cells lay from about 1.5 eV under measured ones (SiO₂ and AlN) to about 1 over (Nb₂O₅), so whether a level near an edge is in a real film's gap isn't settled.", "check_against_measurements": "In HSE06, eleven vertical levels in amorphous oxides were 0.9 eV from measured absorption, photoemission and detrapping energies (root mean square), which misses our bar of 0.6, though an absorption also has the attraction that these leave out. The error in a change was 1.2 eV, against 2.1 for predicting none. HSE06's thermodynamic levels in two silicate glasses failed against redox potentials in melts: under 80% of pairs were in order, and changes were worse than predicting none. A melt compensates each charge and these cells don't, and the errors follow the defect's charge, by about 1 eV for each unit.", "warnings": ["Some of these results are doubtful; see the notes after them."], "definitions": "A level is the Fermi level at which two relaxed charges are equal in energy, whatever barrier lies between them. A vertical level keeps the atoms of its first charge, and has no attraction between electron and hole. Each method's edges are its own highest filled and lowest empty levels of the same cell with nothing added. They can be tail states, and they and the film's own traps can lie on the miscoordinated atoms that a fast quench leaves. U is the level at which a charge gains an electron less that at which it loses one. It is given only at sites where every carrier is on or beside the defect, so its mean needn't be the difference of the mean levels. A carrier counts as spread if under about half of it lies in a sphere of 15 atoms' volume. So small a cell can't hold a shallow, hydrogen-like state. A state with no unpaired electron is spin-restricted. Each method has its own state of each charge, which is the lowest that it found, except that one with a spread carrier has to be 0.7 eV lower to count, and one with a carrier trapped elsewhere 0.5 eV. Charges that weren't tried can be lower, as the film itself can trap further carriers. A bond is any contact within 0.45 Å of the covalent radii's sum that no third atom bridges at over 80°. Formation energies have the Fermi level at the method's own valence edge, and exchange atoms with graphite and O₂ molecules. They leave out what the glass itself gained, where undoing the defect shows a gain. An atom's spin or share is that in its Voronoi cell.", "charges_tried": ["+2", "+1", "0", "−1", "−2"], "site": "1 of 6", "place_angstrom": [1.95, 5.09, 8.53], "bonds_of_the_O_that_was_there_in_r2scan": "Si at 1.59, Al at 1.92, Al at 2.03 Å", "the_host_cells_atoms_by_number_of_bonds_in_r2scan": {"Al": {"4": 12, "5": 13, "6": 3}, "O": {"2": 24, "3": 45, "4": 1}, "Si": {"4": 14}}, "structure_before_relaxing_made_from_the_r2scan_host": {"lattice_angstrom": [[10.888, -0.079, 0.118], [-0.082, 11.377, -0.015], [0.118, -0.008, 10.495]], "positions_angstrom": {"Al1": [5.5, 3.49, 6.56], "Al2": [3.25, 6.73, 4.83], "Al3": [6.66, 0.63, 7.4], "Al4": [4.6, 1.28, 4.13], "Al5": [5.58, 9.27, 8.54], "Al6": [2.95, 8.2, 7.09], "Al7": [7.07, 10.8, 4.66], "Al8": [3.41, 3.93, 8.96], "Al9": [7.32, 7.3, 9.79], "Al10": [5.55, 6.61, 2.05], "Al11": [2.22, 10.09, 4.27], "Al12": [3.29, 8.35, 0.02], "Al13": [9.61, 1.82, 4.29], "Al14": [3.8, 2.05, 1.01], "Al15": [4.62, 9.95, 5.51], "Al16": [9.02, 7.96, 2.28], "Al17": [9.33, 3.24, 0.22], "Al18": [4.74, 3.98, 3.48], "Al19": [0.73, 3.46, 8.5], "Al20": [0.29, 7.69, 0.63], "Al21": [0.45, 5.85, 3.08], "Al22": [9.62, 0.6, 8.81], "Al23": [5.57, 4.76, 10.39], "Al24": [9.42, -0.14, 6.18], "Al25": [1.47, 1.46, 10.24], "Al26": [2.8, 3.67, 5.83], "Al27": [2.96, 6.21, 1.85], "Al28": [4.69, -0.07, 9.98], "O29": [5.91, 11.35, 5.91], "O30": [1.87, 6.25, 0.49], "O31": [9.1, 10.78, 9.96], "O32": [1.72, 8.86, 0.59], "O33": [4.51, 9.3, 7.14], "O34": [0.99, 4.33, 2.47], "O35": [4.35, 5.15, 2.04], "O36": [3.22, 8.73, 5.03], "O37": [10.42, 9.11, 1.55], "O38": [6.43, 4.31, 2.99], "O39": [10.54, 5.6, 7.31], "O40": [1.7, 6.98, 6.1], "O41": [3.65, 11.17, 4.59], "O42": [5.31, 0.79, 0.88], "O43": [8.51, 4.02, 7.63], "O44": [0.67, 11.32, 0.34], "O45": [1.83, 0.62, 6.98], "O46": [5.75, 11.18, 8.64], "O47": [1.2, 3.31, 6.74], "O48": [8.55, 3.14, 4.03], "O49": [3.86, 3.46, 7.25], "O50": [7.46, 1.96, 1.91], "O51": [10.23, 4.3, 9.44], "O52": [8.65, 0.37, 4.58], "O53": [5.95, 7.41, 8.39], "O54": [0.13, 1.73, 8.78], "O55": [10.65, 5.82, 4.75], "O56": [7.1, 9.13, 9.48], "O57": [8.29, 8.26, 0.65], "O58": [6.04, 5.1, 6.8], "O59": [0.31, 7.16, 9.46], "O60": [4.07, 7.54, 1.37], "O61": [4.59, 5.35, 8.96], "O62": [3.29, 0.87, 10.16], "O63": [10.76, 2.5, 0.82], "O64": [1.71, 10.34, 2.67], "O65": [2.11, 6.65, 3.3], "O66": [5.18, 2.76, 5.01], "O67": [10.33, 6.69, 2.04], "O68": [6.23, 6.29, 0.43], "O69": [0.82, 10.29, 5.3], "O70": [8.49, 6.39, 8.93], "O71": [5.0, 6.9, 3.96], "O72": [6.0, 9.29, 4.45], "O73": [4.32, 2.37, 2.73], "O74": [2.09, 2.12, 1.46], "O75": [2.94, 7.51, 8.95], "O76": [10.37, 10.71, 7.55], "O77": [4.47, 9.56, 9.96], "O78": [8.22, 9.8, 5.94], "O79": [2.09, 2.92, 9.43], "O80": [8.64, 4.15, 1.52], "O81": [7.24, 10.61, 1.37], "O82": [10.53, 1.4, 5.81], "O83": [4.4, 3.42, 10.45], "O84": [9.08, 8.65, 3.85], "O85": [10.01, 7.87, 6.25], "O86": [4.07, 6.78, 6.61], "O87": [3.51, 4.82, 4.71], "O88": [7.44, 7.35, 5.41], "O89": [6.46, 2.4, 7.64], "O90": [2.37, 2.19, 4.96], "O91": [6.1, 0.36, 3.41], "O92": [8.39, 0.65, 7.43], "O93": [6.95, 4.0, 9.73], "O94": [1.82, 9.41, 7.62], "O95": [7.05, 7.41, 2.75], "O96": [10.97, 1.81, 3.29], "O97": [8.54, 2.11, 9.55], "Si98": [5.19, 6.17, 7.63], "Si99": [6.59, 0.62, 1.87], "Si100": [9.37, 5.23, 8.34], "Si101": [0.11, 6.65, 5.99], "Si102": [1.21, 1.78, 6.04], "Si103": [7.61, 3.11, 8.62], "Si104": [8.76, 8.36, 5.39], "Si105": [0.76, 2.8, 2.06], "Si106": [6.39, 7.7, 4.22], "Si107": [1.0, 10.53, 6.9], "Si108": [7.76, 3.45, 2.67], "Si109": [1.74, 6.44, 9.34], "Si110": [7.97, 9.81, 0.13], "Si111": [0.88, 10.13, 1.33], "C112": [1.95, 5.09, 8.53]}}, "gap_in_hse06_ev": 5.77, "gap_in_r2scan_ev": 4.63, "levels": [{"charges": "+2/+1", "above_valence_edge_in_hse06_ev": 2.53, "below_conduction_edge_in_hse06_ev": 3.24, "above_valence_edge_in_r2scan_ev": 1.51}, {"charges": "+1/0", "above_valence_edge_in_hse06_ev": 2.85, "below_conduction_edge_in_hse06_ev": 2.92, "above_valence_edge_in_r2scan_ev": 2.01}, {"charges": "0/−1", "above_valence_edge_in_hse06_ev": 3.17, "below_conduction_edge_in_hse06_ev": 2.6, "above_valence_edge_in_r2scan_ev": 2.2}, {"charges": "−1/−2", "above_valence_edge_in_hse06_ev": 3.66, "below_conduction_edge_in_hse06_ev": 2.11, "above_valence_edge_in_r2scan_ev": 2.91}], "vertical_levels": [{"from_charge": "+1", "to_charge": "+2", "above_valence_edge_in_hse06_ev": 0.26, "below_conduction_edge_in_hse06_ev": 5.51}, {"from_charge": "+1", "to_charge": "0", "above_valence_edge_in_hse06_ev": 5.12, "below_conduction_edge_in_hse06_ev": 0.65}, {"from_charge": "0", "to_charge": "+1", "above_valence_edge_in_hse06_ev": 0.31, "below_conduction_edge_in_hse06_ev": 5.46}, {"from_charge": "−1", "to_charge": "0", "above_valence_edge_in_hse06_ev": 1.33, "below_conduction_edge_in_hse06_ev": 4.45}, {"from_charge": "−1", "to_charge": "−2", "above_valence_edge_in_hse06_ev": 5.38, "below_conduction_edge_in_hse06_ev": 0.39}, {"from_charge": "−2", "to_charge": "−1", "above_valence_edge_in_hse06_ev": 2.2, "below_conduction_edge_in_hse06_ev": 3.57}], "u_by_charge_in_hse06_ev": {"+1": 0.32, "0": 0.32, "−1": 0.49}, "states_in_hse06": [{"charge": "+2", "unpaired_electrons": 0, "carriers": "on or beside the defect", "lowest_of_the_charges_tried_at_fermi_levels": "below 2.53 eV", "formation_energy_in_r2scan_ev": 5.24, "correction_included_in_hse06_ev": 1.02, "bonds_of_the_added_C": "O at 1.48, O at 1.52, Si at 1.89, Al at 2.18 Å", "new_bonds_between_anions": ["O61–C112 at 1.48 Å", "O79–C112 at 1.52 Å"], "other_minima": [{"uncorrected_energy_over_this_in_hse06_ev": 1.08, "unpaired_electrons": 2}], "unpaired_electrons_tried_in_either_method": [0, 2], "starts": {"HSE06": 2, "r²SCAN": 18}, "largest_force_ev_per_angstrom": 0.047, "relaxed_positions_of_atoms_that_moved_over_0.15_angstrom": {"Al4": [4.01, 1.62, 4.47], "Al8": [3.76, 3.15, 9.1], "Al10": [5.48, 6.81, 2.07], "Al14": [3.83, 2.15, 1.25], "Al18": [4.65, 4.07, 3.6], "Al19": [0.53, 3.38, 8.42], "Al23": [5.94, 4.46, 11.2], "Al26": [2.74, 4.03, 6.32], "Al28": [4.56, 0.12, 9.88], "O32": [1.69, 8.74, 0.69], "O35": [4.35, 5.24, 2.17], "O38": [6.28, 3.98, 2.48], "O41": [3.57, 11.27, 4.68], "O42": [5.0, 0.77, 0.99], "O44": [0.91, 11.18, 0.3], "O48": [8.36, 2.95, 3.95], "O49": [3.96, 3.03, 7.32], "O50": [7.41, 1.76, 1.67], "O53": [5.7, 7.27, 8.64], "O54": [0.3, 1.69, 8.88], "O56": [7.08, 9.06, 9.33], "O58": [5.91, 5.05, 7.01], "O61": [3.94, 5.19, 8.7], "O62": [3.3, 1.41, 9.7], "O66": [5.24, 2.89, 4.97], "O68": [6.24, 6.2, 0.57], "O73": [4.04, 2.5, 2.93], "O77": [4.31, 9.76, 9.95], "O79": [2.11, 3.87, 9.08], "O80": [8.68, 3.99, 1.53], "O81": [6.95, 10.52, 1.09], "O83": [4.57, 3.41, 10.67], "O87": [3.48, 4.89, 4.91], "O90": [2.48, 2.36, 5.1], "O91": [6.19, 0.23, 3.35], "O97": [8.66, 2.13, 9.46], "Si98": [4.98, 6.15, 7.7], "Si99": [6.45, 0.47, 1.82], "Si108": [7.72, 3.16, 2.52], "C112": [2.54, 5.07, 8.23]}}, {"charge": "+1", "unpaired_electrons": 1, "carriers": "on or beside the defect", "lowest_of_the_charges_tried_at_fermi_levels": "above 2.53 eV and below 2.85 eV", "formation_energy_in_r2scan_ev": 6.76, "correction_included_in_hse06_ev": 0.25, "bonds_of_the_added_C": "O at 1.48, Si at 1.86, Al at 2.08 Å", "new_bonds_between_anions": ["O61–C112 at 1.48 Å"], "atoms_with_most_spin": [{"atom": "C112", "spin": 0.75}], "unpaired_electrons_tried_in_either_method": [1, 3], "starts": {"HSE06": 1, "r²SCAN": 19}, "largest_force_ev_per_angstrom": 0.037, "relaxed_positions_of_atoms_that_moved_over_0.15_angstrom": {"Al4": [3.96, 1.6, 4.46], "Al8": [3.65, 3.15, 9.16], "Al9": [7.21, 7.14, 9.8], "Al10": [5.48, 6.82, 2.08], "Al14": [3.82, 2.07, 1.2], "Al19": [0.6, 3.33, 8.5], "Al20": [0.17, 7.74, 0.51], "Al23": [5.9, 4.46, 11.22], "Al26": [2.71, 4.01, 6.32], "O30": [2.07, 6.11, 0.32], "O34": [1.03, 4.39, 2.34], "O35": [4.38, 5.23, 2.19], "O38": [6.29, 3.92, 2.48], "O41": [3.56, 11.26, 4.68], "O42": [5.11, 0.73, 1.04], "O44": [0.96, 11.26, 0.25], "O47": [1.07, 3.29, 6.8], "O48": [8.39, 3.0, 3.94], "O49": [3.9, 3.01, 7.37], "O50": [7.52, 1.71, 1.73], "O53": [5.72, 7.22, 8.6], "O56": [7.07, 8.97, 9.39], "O58": [5.88, 5.01, 6.96], "O61": [3.88, 5.19, 8.64], "O62": [3.49, 1.31, 9.84], "O68": [6.24, 6.2, 0.59], "O73": [4.06, 2.46, 2.91], "O77": [4.37, 9.69, 9.99], "O79": [1.95, 3.19, 9.54], "O80": [8.63, 4.0, 1.46], "O81": [7.03, 10.46, 1.16], "O83": [4.51, 3.44, 10.71], "O87": [3.47, 4.86, 4.89], "O90": [2.44, 2.34, 5.12], "O91": [6.23, 0.19, 3.39], "O96": [11.02, 1.98, 3.39], "Si98": [4.97, 6.11, 7.67], "Si99": [6.53, 0.43, 1.87], "Si108": [7.74, 3.16, 2.5], "Si109": [1.87, 6.44, 9.24], "Si110": [7.91, 9.7, 0.03], "C112": [2.54, 5.24, 7.99]}}, {"charge": "0", "unpaired_electrons": 0, "carriers": "on or beside the defect", "lowest_of_the_charges_tried_at_fermi_levels": "above 2.85 eV and below 3.17 eV", "formation_energy_in_r2scan_ev": 8.77, "bonds_of_the_added_C": "O at 1.63, Si at 1.79, Al at 2.03, Al at 2.06, Al at 2.06 Å", "new_bonds_between_anions": ["O79–C112 at 1.63 Å"], "other_minima": [{"uncorrected_energy_over_this_in_hse06_ev": 0.1, "unpaired_electrons": 0}, {"uncorrected_energy_over_this_in_hse06_ev": 0.25, "unpaired_electrons": 2}], "unpaired_electrons_tried_in_either_method": [0, 2], "starts": {"HSE06": 3, "r²SCAN": 26}, "largest_force_ev_per_angstrom": 0.028, "relaxed_positions_of_atoms_that_moved_over_0.15_angstrom": {"Al4": [3.96, 1.49, 4.28], "Al8": [3.7, 3.89, 8.99], "Al10": [5.57, 6.44, 2.14], "Al19": [0.58, 3.46, 8.36], "Al23": [5.81, 4.7, 10.34], "Al26": [2.63, 4.31, 6.54], "Al28": [4.55, 0.04, 9.91], "O35": [4.22, 5.14, 2.22], "O42": [5.08, 0.76, 0.92], "O48": [8.42, 3.05, 4.0], "O49": [3.93, 3.29, 7.33], "O50": [7.21, 2.05, 1.82], "O54": [0.3, 1.72, 8.8], "O61": [4.85, 5.28, 8.94], "O62": [3.23, 1.16, 9.94], "O73": [4.16, 2.42, 2.76], "O74": [2.02, 2.25, 1.32], "O79": [2.01, 3.61, 9.4], "O81": [7.17, 10.74, 1.16], "O83": [4.55, 3.45, 10.51], "O87": [3.37, 4.87, 4.99], "O90": [2.34, 2.02, 4.74], "O91": [6.16, 0.22, 3.36], "O93": [7.18, 3.89, 9.74], "O97": [8.66, 2.05, 9.44], "Si102": [1.28, 1.75, 5.88], "Si103": [7.71, 3.03, 8.51], "C112": [2.04, 4.91, 8.42]}}, {"charge": "−1", "unpaired_electrons": 1, "carriers": "on or beside the defect", "lowest_of_the_charges_tried_at_fermi_levels": "above 3.17 eV and below 3.66 eV", "formation_energy_in_r2scan_ev": 10.97, "correction_included_in_hse06_ev": 0.18, "bonds_of_the_added_C": "Si at 1.74, Al at 1.97, Al at 2.00, Al at 2.42 Å", "atoms_with_most_spin": [{"atom": "C112", "spin": 0.72}], "unpaired_electrons_tried_in_either_method": [1], "starts": {"HSE06": 1, "r²SCAN": 18}, "largest_force_ev_per_angstrom": 0.039, "relaxed_positions_of_atoms_that_moved_over_0.15_angstrom": {"Al4": [3.91, 1.56, 4.33], "Al19": [0.66, 3.3, 8.51], "Al26": [2.62, 4.3, 6.47], "O35": [4.24, 5.14, 2.19], "O49": [3.86, 3.3, 7.36], "O73": [4.18, 2.42, 2.79], "O79": [2.01, 3.01, 9.55], "O81": [7.2, 10.68, 1.18], "O87": [3.36, 4.89, 4.94], "O91": [6.22, 0.2, 3.36], "C112": [2.13, 5.19, 8.17]}}, {"charge": "−2", "unpaired_electrons": 0, "lowest_of_the_charges_tried_at_fermi_levels": "above 3.66 eV", "formation_energy_in_r2scan_ev": 13.88, "correction_included_in_hse06_ev": 0.88, "bonds_of_the_added_C": "Si at 1.70, Al at 1.93, Al at 1.97, Al at 2.01 Å", "unpaired_electrons_tried_in_either_method": [0], "starts": {"HSE06": 1, "r²SCAN": 10}, "largest_force_ev_per_angstrom": 0.017, "relaxed_positions_of_atoms_that_moved_over_0.15_angstrom": {"Al4": [3.9, 1.53, 4.3], "Al10": [5.54, 6.45, 2.11], "Al26": [2.59, 4.37, 6.55], "O31": [9.19, 10.7, 9.87], "O35": [4.23, 5.13, 2.21], "O39": [10.4, 5.69, 7.25], "O49": [3.86, 3.32, 7.37], "O81": [7.24, 10.69, 1.17], "O87": [3.35, 4.88, 4.96], "O90": [2.28, 2.0, 4.74], "O91": [6.22, 0.16, 3.35], "O96": [10.85, 1.91, 3.27], "C112": [1.99, 5.08, 8.23]}}], "notes_on_the_results": {"warnings": ["HSE06 often shares a hole between two O in silica, as at five of our six sites of Al there, where spin resonance finds it on one."]}}